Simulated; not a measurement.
{"formula": "CaH2", "space_group": "P6_3/mmc", "property": "Seebeck coefficient against doping and temperature", "of": {"carriers": "electrons"}, "method": {"name": "Boltzmann equation at a constant relaxation time, on HSE06's bands with spin–orbit coupling, as our own script fitted them to its levels and r²SCAN's", "program": "The DFT code and BoltzTraP2 26.3.1", "known_error": "In our only tests with gaps over 1 eV in r²SCAN, on three oxides and TiCoSb, whose gaps reach 2.2 eV, it fell short of all 14 measured coefficients, typically by a third."}, "notes": ["BoltzTraP2 interpolated the bands from 134 k-points that symmetry leaves distinct, and misses further points near the edges by about 1 meV.", "Each mass is that of one parabolic band with as many electrons and the same conductivity or Seebeck coefficient.", "The values without an axis are for grains of all orientations side by side.", "While one sign of carrier conducts, the coefficient depends on how the relaxation time changes with energy, and not on its length. The second set of values has scattering in proportion to the density of states, which in doped crystals missed measurements by more, nearly always falling short, and sometimes had the wrong sign.", "The highest power factor is sought among the dopings of 10¹⁷ to 10²¹ per cm³ that give the coefficient the carriers' own sign, and leave the Fermi level within 0.5 eV of the gap.", "Doping only moves the Fermi level in the static crystal's bands, which is crude at 10²¹ per cm³. Phonon drag and polarons are left out, and whether the crystal can be so doped or so heated isn't calculated.", "The remaining notes are on the crystal's structure and ground state.", "A real form can lie above another if it is made at high pressure or temperature. DFT can also misrank two forms, as r²SCAN puts rutile above anatase, and hcp Co above bcc.", "The gap in r²SCAN is typically 20 to 30% too narrow, by our tests."], "structure": {"cell": {"a": 3.798, "c": 5.334}, "sites": [["Ca", "2c", "1/3", "2/3", 0.25], ["H", "2a", 0, 0, 0], ["H", "2d", "1/3", "2/3", 0.75]], "relaxed_in": "r²SCAN", "starting_structure": "a calculated one from the Materials Project"}, "values": {"net_doping_per_cm3": [1e+18, 1e+19, 1e+20, 1e+21], "seebeck_coefficient_microvolt_per_K": {"300 K": [-518, -322, -144, -38], "600 K": [-610, -413, -222, -74], "900 K": [-664, -466, -272, -106]}, "seebeck_coefficient_with_scattering_by_density_of_states_microvolt_per_K": {"300 K": [-464, -271, -106, -21], "600 K": [-560, -363, -176, -44], "900 K": [-612, -415, -223, -67]}, "seebeck_coefficient_by_axis_microvolt_per_K": {"a": {"300 K": [-518, -322, -143, -37], "600 K": [-610, -412, -221, -73], "900 K": [-663, -465, -271, -104]}, "c": {"300 K": [-519, -323, -144, -39], "600 K": [-612, -414, -223, -76], "900 K": [-666, -468, -274, -108]}}, "conductivity_over_relaxation_time_1e18_per_ohm_m_s": {"300 K": [0.057, 0.57, 5.6, 52], "600 K": [0.056, 0.56, 5.5, 51], "900 K": [0.054, 0.54, 5.4, 50]}, "conductivity_over_relaxation_time_by_axis_1e18_per_ohm_m_s": {"a": {"300 K": [0.055, 0.55, 5.4, 49], "600 K": [0.053, 0.53, 5.3, 49], "900 K": [0.052, 0.52, 5.1, 48]}, "c": {"300 K": [0.061, 0.61, 6.1, 57], "600 K": [0.06, 0.6, 6.0, 56], "900 K": [0.059, 0.59, 5.8, 56]}}, "undoped_seebeck_coefficient_microvolt_per_K": {"900 K": 229}, "undoped_seebeck_coefficient_with_scattering_by_density_of_states_microvolt_per_K": {"900 K": 721}, "undoped_seebeck_coefficient_by_axis_microvolt_per_K": {"a": {"900 K": 407}, "c": {"900 K": -717}}, "undoped_conductivity_over_relaxation_time_1e18_per_ohm_m_s": {"900 K": 0.00083}, "undoped_conductivity_over_relaxation_time_by_axis_1e18_per_ohm_m_s": {"a": {"900 K": 0.001}, "c": {"900 K": 0.0004}}, "undoped_carriers_of_each_sign_per_cm3": {"900 K": 5500000000000000.0}, "fermi_level_above_the_conduction_band_bottom_eV": {"300 K": [-0.09, -0.03, 0.06, 0.28], "600 K": [-0.24, -0.11, 0.02, 0.27], "900 K": [-0.4, -0.22, -0.03, 0.26]}, "conductivity_mass_in_electron_masses": {"300 K": [0.49, 0.49, 0.5, 0.54], "600 K": [0.51, 0.51, 0.51, 0.55], "900 K": [0.52, 0.52, 0.53, 0.56]}, "seebeck_mass_in_electron_masses": {"300 K": [1.2, 1.2, 1.2, 1.3], "600 K": [1.2, 1.2, 1.2, 1.3], "900 K": [1.3, 1.3, 1.3, 1.3]}, "highest_power_factor_over_relaxation_time_1e10_W_per_m_K2_s": {"300 K": 12, "600 K": 32, "900 K": 58}, "doping_at_that_power_factor_per_cm3": {"300 K": 1e+20, "600 K": 3e+20, "900 K": 6e+20}, "seebeck_coefficient_at_that_power_factor_microvolt_per_K": {"300 K": -131, "600 K": -133, "900 K": -136}, "gap_of_these_bands_eV": 1.5}, "ground_state": {"method": "r²SCAN", "program": "dft", "energy_above_hull_meV_per_atom": 61, "magnetic_order": "none"}, "notes_on_the_results": {"notes": ["The bands are r²SCAN's, corrected by a fit to HSE06's own levels at 69 k-points. Near the edges the fit misses a point that is left out of it by about 1 meV, on average.", "The bands have a gap of 1.50 eV, against a gap of 1.11 eV in r²SCAN with spin–orbit coupling.", "Within 0.3 eV of their bottom, the conduction bands have minima at H (2 valleys, shared by 2 bands). Valleys with a barrier of under 15 meV between them count as one.", "The undoped values hang on the gap, and the coefficient above all on the assumption that electrons and holes have the same relaxation time. At 900 K they hold only for a perfect crystal, since a real one's defects can outnumber so few carriers. At 300 and 600 K the gap is too wide for the sums to give them.", "The remaining notes are on the crystal's structure and ground state.", "The crystal lies 61 meV per atom above another structure of this formula, a measured one (COD 4103660) in space group Pnma."]}, "run_times": {"this_property": ["r²SCAN+SOC single point with band energies, 6 runs (6 atoms, 180 k-points): from 4 s (bands at 4 k-points) to 16 s (bands at 68 k-points) on 4 vCPUs (Intel Xeon), summing to 51 s.", "Gaussian-process model of a hybrid's correction to the bands, 3 runs: 1 to 2 s each on 4 vCPUs (AMD EPYC), summing to 5 s.", "HSE06+SOC single point with band energies, 2 runs (6 atoms, 144 k-points, light settings): 36 s (bands at 20 k-points) and 42 s (bands at 28 k-points) on 16 vCPUs (Intel Xeon).", "BoltzTraP2, band interpolation and Boltzmann transport (6 atoms, 3 bands, 134 irreducible k-points): 5 s on 4 vCPUs (AMD EPYC).", "BoltzTraP2, band interpolation and search for valleys (6 atoms, 3 bands, 134 irreducible k-points): 3 s on 4 vCPUs (AMD EPYC).", "Together these used 25 vCPU-minutes."]}}